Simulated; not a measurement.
{"formula": "C28H20N6", "space_group": "P-1", "property": "refractive index and optical absorption", "method": {"name": "r²SCAN+rVV10 by independent particles, moved to HSE06's gap, without excitons, local fields, phonons or spin–orbit coupling", "program": "dft", "known_error": "In our tests on three crystals of molecules or rare-gas atoms the refractive index was 6 to 9% too high, partly because their relaxed cells are denser than the measured ones."}, "notes": ["Local fields, which are strong in a molecule or a molecular ion, would lower the index most along its bonds, and can halve the birefringence.", "The onsets rest on HSE06's gap, which is too narrow in such crystals, and leave out excitons, which lower a real edge and so take back much of that error, or reverse it. In our two tests, that gap lay 0.3 and 0.4 eV above the measured edge of absorption.", "Coordinates of k are in the reciprocal axes of the conventional cell."], "caution": "The crystal's structure or ground state is in some doubt; see the notes after the results.", "values": {"refractive_index_at_long_wavelengths": 1.82, "electronic_permittivity": 3.3, "refractive_index_at_589_nm": 1.88, "refractive_index_at_589_nm_by_polarisation": {"at 29° from c": 1.55, "at 42° from b": 1.95, "at 31° from a": 2.11}, "birefringence_at_long_wavelengths": 0.483, "birefringence_at_589_nm": 0.558, "abbe_number": null, "onset_of_direct_absorption_at_1_per_μm_eV": 2.67, "onset_above_band_gap_eV": 0.16, "onset_of_direct_absorption_at_10_per_μm_eV": 4.16, "direct_absorption_at_589_nm_per_μm": 0, "efficiency_of_an_ideal_solar_cell_0.5_μm_thick_by_direct_absorption_percent": 5.2}, "structure": {"cell": {"a": 6.949, "b": 8.143, "c": 10.347, "alpha": 79.99, "beta": 77.73, "gamma": 71.41}, "sites": [["C", "2i", 0.0751, 0.2462, 0.1172], ["C", "2i", 0.0736, 0.4083, 0.1474], ["C", "2i", 0.0888, 0.136, 0.4766], ["C", "2i", 0.0968, 0.4918, 0.7736], ["C", "2i", 0.0965, 0.8129, 0.8299], ["C", "2i", 0.1141, 0.8356, 0.4586], ["C", "2i", 0.1806, 0.274, 0.4535], ["C", "2i", 0.2027, 0.9715, 0.4344], ["C", "2i", 0.2579, 0.1394, 0.0318], ["C", "2i", 0.2616, 0.626, 0.1368], ["C", "2i", 0.2634, 0.4672, 0.0913], ["C", "2i", 0.2676, 0.5516, 0.723], ["C", "2i", 0.2664, 0.7131, 0.7507], ["C", "2i", 0.4093, 0.9446, 0.3676], ["H", "2i", 0.0968, 0.3667, 0.7506], ["H", "2i", 0.0951, 0.9398, 0.8497], ["H", "2i", 0.201, 0.7092, 0.4268], ["H", "2i", 0.2283, 0.0246, 0.0103], ["H", "2i", 0.2848, 0.4864, -0.0179], ["H", "2i", 0.3019, 0.2139, 0.9378], ["H", "2i", 0.3923, 0.0932, 0.082], ["H", "2i", 0.3995, 0.4734, 0.6613], ["H", "2i", 0.3964, 0.7627, 0.709], ["H", "2i", 0.4016, 0.3654, 0.117], ["N", "2i", 0.2562, 0.3852, 0.4359], ["N", "2i", 0.2632, 0.7514, 0.1737], ["N", "2i", 0.4222, 0.0744, 0.6855]], "relaxed_in": "r²SCAN+rVV10", "starting_structure": "a measured one from the Crystallography Open Database"}, "ground_state": {"method": "r²SCAN+rVV10", "program": "dft", "energy_above_hull_meV_per_atom": 272, "magnetic_order": "none"}, "notes_on_the_results": {"notes": ["Every transition is moved up by 0.70 eV, which makes the least direct gap 2.64 eV, as in HSE06. The band gap in HSE06 is 2.51 eV, and without phonons nothing is absorbed between the two.", "The transition across r²SCAN+rVV10's least direct gap, at the zone-boundary point k = (0.5, 0.5, 0), is weak: its Kane energy 2|p|²/m is 0.03 eV, as a mean over polarisations. The first transition at that point whose mean Kane energy is 1 eV or more lies 1.56 eV higher.", "Some polarisation reaches 1 per μm at 2.64 eV, and each has done so by 4.01 eV. But they don't all reach it at once until 4.20 eV.", "Up to 10 eV, the mean ε₂, smoothed by 0.1 eV, has 6 peaks, of which the lowest in energy and the most prominent are 0.20 at 3.1 eV, 5.1 at 4.3 eV, 5.2 at 5.9 eV and 4.1 at 9.1 eV.", "The mean index rises by 0.0711 from 656 to 486 nm, for an Abbe number of 12.4, which doesn't count, since the crystal absorbs at or near those wavelengths.", "Sunlight (AM1.5G) offers 6.1 mA/cm² above the band gap of 2.51 eV, of which a film 500 nm thick on a mirror, with no reflection at its front, absorbs 2.6 by direct transitions. With only the radiative loss of a perfect absorber with that gap, a film's efficiency would be 5.2%.", "The remaining notes are on the crystal's structure and ground state.", "Its volume ends 9% smaller than in the measured structure from which it began. The calculation leaves out thermal and zero-point expansion.", "In our tests on crystals of molecules, so narrow a gap in r²SCAN+rVV10 was typically 25 to 40% narrower than HSE06's, which may itself be too narrow."]}, "run_times": {"this_property": ["HSE06 single point with band energies (54 atoms, 18 k-points, bands at 6 k-points): 25 s on 32 vCPUs (Intel Xeon).", "r²SCAN+rVV10 single point with independent-particle optics (54 atoms, 32 k-points, 212 bands, k·p interpolation between the k-points): 33 s on 16 vCPUs (AMD EPYC).", "r²SCAN+rVV10 single point with independent-particle optics (54 atoms, 32 k-points, 1 k-point for the optics, 70 empty bands): 35 s on 16 vCPUs (AMD EPYC).", "Together these used 31 vCPU-minutes."]}}